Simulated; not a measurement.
{"formula": "Mn9Au31", "space_group": "P4/m", "property": "magnetic ground state among collinear orders", "method": {"name": "r²SCAN", "program": "dft", "known_error": "On metals of V to Ni other than oxides and halides in our tests, it told rightly whether a magnet has a net moment or is an antiferromagnet in 82 of 96, made strong magnets' net moments 14% too large on average, and gave moments to 13 of 22 that have no magnetic order. Its competing phases and elements may have used any of our builds. Put on one zero, their energies agreed within 0.13 meV per atom in nine of ten, but about one magnetic run in fifty ended in another state."}, "notes": ["The moments are spins alone, and a site's is that within a sphere whose radius is about 0.4 of its atom's shortest bond.", "A label such as Mn1 counts that element's sites, in the structure's order.", "The values with spin–orbit coupling rest on a further run, with no atom moved and the spins started along c. All the others leave it out.", "Plain r²SCAN's moments in the antiferromagnetic metals that we tested were about right where the measured ones are large, but 1 to 2 μB too high where those are about 2 μB or less. Plain r²SCAN also gives moments, small or large, to many metals that have no magnetic order."], "caution": "Some of these results are doubtful; see the notes after them.", "structure": {"cell": {"a": 12.986, "c": 4.034}, "sites": [["Mn", "1a", 0, 0, 0], ["Mn", "4j", 0.2975, 0.3981, 0], ["Mn", "4k", 0.0502, 0.6517, 0.5], ["Au", "1c", 0.5, 0.5, 0], ["Au", "2e", 0, 0.5, 0], ["Au", "4j", 0.0986, 0.3027, 0], ["Au", "4j", 0.0987, 0.7989, 0], ["Au", "4j", 0.1994, 0.5997, 0], ["Au", "4k", 0.048, 0.1491, 0.5], ["Au", "4k", 0.1503, 0.4506, 0.5], ["Au", "4k", 0.2532, 0.2518, 0.5], ["Au", "4k", 0.3509, 0.5479, 0.5]], "relaxed_in": "r²SCAN", "starting_structure": "a measured one from the Crystallography Open Database"}, "values": {"magnetic_order": "antiferromagnetic", "kind_of_order_is_decided_in_this_method": true, "net_moment_μB_per_formula_unit": 0.0, "site_moments_μB": {"Mn1": [4.3, -4.3], "Mn2": [4.32, -4.32], "Mn3": [4.31, -4.31], "Au3": [0.03, -0.03]}, "with_spin_orbit": {"sizes_of_spin_moments_μB": {"Mn": 4.31}}, "without_it_on_the_same_k_points": {"sizes_of_spin_moments_μB": {"Mn": 4.32}}, "list_of_orders": [{"order": "the ground state's order (spins opposed in none of the Mn1–Mn1 pairs at 4.01 Å, all of the Mn3–Mn3 pairs at 4.16 Å, all of the Mn2–Mn2 pairs at 4.17 Å, none of the Mn2–Mn3 pairs at 5.00 Å and all at 5.03 Å)", "energy_meV_per_magnetic_atom": -9.8}, {"order": "parallel spins", "energy_meV_per_magnetic_atom": 0}, {"order": "spins opposed in none of the Mn1–Mn1 pairs at 4.01 Å, none of the Mn3–Mn3 pairs at 4.16 Å, half of the Mn2–Mn2 pairs at 4.17 Å, 1/4 of the Mn2–Mn3 pairs at 5.00 Å and 1/4 at 5.03 Å", "energy_meV_per_magnetic_atom": 1.2}, {"order": "spins opposed in all of the Mn1–Mn1 pairs at 4.01 Å, none of the Mn3–Mn3 pairs at 4.16 Å, none of the Mn2–Mn2 pairs at 4.17 Å, half of the Mn2–Mn3 pairs at 5.00 Å and half at 5.03 Å", "energy_meV_per_magnetic_atom": 23}]}, "ground_state": {"method": "r²SCAN", "program": "dft", "energy_above_hull_meV_per_atom": 6}, "notes_on_the_results": {"notes": ["By their coarse meshes of k-points, the list's energies can be several meV off.", "Its volume ends 7% larger than in the measured structure from which it began, which is beyond the usual error.", "Spins are parallel out to 4.03 Å, and opposed in all of the Mn3–Mn3 pairs at 4.15 Å and in all of the Mn2–Mn2 pairs at 4.16 Å.", "This is the lowest state found from 68 collinear starts. The list's distances and energies, per Mn, are from rougher runs with fewer k-points, on the structure relaxed from parallel spins. With the two compared states relaxed and with the full k-points, this state lies 12.8 meV per Mn below parallel spins. The list leaves out further states, from +6.7 up."]}}